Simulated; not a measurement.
{"formula": "ScV2Al20", "space_group": "Fd-3m", "property": "plasma frequency and Fermi velocity", "method": {"name": "r²SCAN", "program": "The DFT code and BoltzTraP2 26.3.1", "known_error": "In our tests on 28 metals, its plasma frequencies missed the measured ones by 13% in the median and were mostly too high, most of all in the magnets Fe and FeSn, at 1.7 and 2.6 times the measured."}, "notes": ["BoltzTraP2 interpolated the bands from 511 irreducible k-points. The sums over the Fermi surface are at 300 K, without spin–orbit coupling. The plasma frequency is Drude's, unscreened. All electrons are taken to have one mean free path λ, which isn't calculated. Correlations that make electrons heavier are left out."], "values": {"plasma_frequency_eV": 2.61, "rms_fermi_velocity_1e5_m_per_s": 3.71, "resistivity_times_mean_free_path_1e-16_ohm_m2": 29.9}, "structure": {"origin_choice": 2, "cell": {"a": 14.323}, "sites": [["Sc", "8a", 0.125, 0.125, 0.125], ["V", "16d", 0.5, 0.5, 0.5], ["Al", "16c", 0, 0, 0], ["Al", "48f", 0.4862, 0.125, 0.125], ["Al", "96g", 0.0594, 0.0594, 0.3244]], "relaxed_in": "r²SCAN", "starting_structure": "a measured one from the Crystallography Open Database"}, "ground_state": {"method": "r²SCAN", "program": "dft", "energy_above_hull_meV_per_atom": 17, "magnetic_order": "none"}, "run_times": {"this_property": ["r²SCAN single point with band energies, 11 runs (46 atoms, 4×4×4 k-mesh): from 10 s (bands at 10 k-points) to 94 s (bands at 511 k-points) on 16 vCPUs, summing to 9.4 min.", "BoltzTraP2, band interpolation and Boltzmann transport, 6 runs (46 atoms): from 3 s (13 bands, 10 irreducible k-points) to 13 s (14 bands, 511 irreducible k-points) on 4 vCPUs (Intel Xeon), summing to 31 s.", "Together these used 2.5 vCPU-hours."]}}